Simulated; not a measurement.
{"formula": "AgInSe2", "space_group": "I-42d", "property": "quasiparticle band gap", "method": {"name": "G₀W₀ from r²SCAN with the DFT code's correction for the incomplete basis, without phonons or spin–orbit coupling, but for the values that name the coupling", "program": "The DFT code, with the basis correction from", "known_error": "In our tests on 29 compounds of Ag, G₀W₀ from r²SCAN with the basis correction and the self-energy's diagonal alone missed 16 measured band gaps by 0.2 eV on average (by 7% in the median) and by 0.4 at worst, and was too wide in 4 and too narrow in 12. It lay from 0.27 eV below to 0.70 eV above the 13 measured optical gaps, which excitons can lower, and differed from them by 9% in the median. Spin–orbit coupling was included in those tests."}, "notes": ["For the gap with spin–orbit coupling, each band edge is moved as the coupling moves it in r²SCAN."], "values": {"band_gap_eV": 1.05, "gap_type": "direct", "valence_top_at": "Γ", "conduction_bottom_at": "Γ", "least_direct_gap_eV": 1.05, "numerical_error_eV": 0.26, "quasiparticle_weight_at_valence_top": 0.71, "quasiparticle_weight_at_conduction_bottom": 0.74, "gap_between_the_same_states_in_r²SCAN_eV": 0.4, "gap_between_the_same_states_with_bare_exchange_eV": 6.3, "band_gap_with_spin_orbit_eV": 1.02, "least_direct_gap_with_spin_orbit_eV": 1.02}, "measured": ["The measured band gap is 1.24 eV, at 80 K, by optical absorption, on a single crystal, taken here to be of the form with space group I-42d (Bodnar, 2008).", "A measured gap includes the effects of vibrations and of spin–orbit coupling, which usually narrow it, and an optical one is lower again by the exciton's binding. Where the gap is indirect, a value that isn't said to be direct or indirect may be the lowest direct gap.", "Measured: band gap 1.24 eV (chalcopyrite).", "Measured: band gap 1.24 eV (chalcopyrite, direct).", "Measured: band gap 1.18 eV.", "Measured: band gap 1.2 eV (powder, optical band gap)."], "structure": {"cell": {"a": 6.124, "c": 11.774}, "sites": [["Ag", "4a", 0, 0, 0], ["In", "4b", 0, 0, 0.5], ["Se", "8d", 0.2556, 0.25, 0.125]], "relaxed_in": "r²SCAN+rVV10", "starting_structure": "a measured one from the Crystallography Open Database"}, "ground_state": {"method": "r²SCAN+rVV10", "program": "dft", "energy_above_hull_meV_per_atom": 0, "band_gap_eV": 0.36, "magnetic_order": "none"}, "notes_on_the_results": {"notes": ["G₀W₀ starts from r²SCAN without rVV10, whose gap on this structure is 0.40 eV.", "On 64 k-points, with the screening and the empty bands cut off at 100 eV, G₀W₀'s gap is an unconverged 0.71 eV between the final edge states. Extrapolating the mesh, from 32 and 64 points, changes that by +0.08 eV. The DFT code's own correction for the incomplete basis, taken from two further runs on that finer mesh, one without it and one with it and with the program's own choice of bands and screening cutoff, changes it by +0.27 eV. The numerical error is about ±0.26 eV, mostly from the basis. The basis's share of that error isn't measured for this crystal, but is taken as 40% of the correction, and at least 0.25 eV.", "The compact d levels of Ag converge very slowly with the basis in GW, so where they form a band edge, the gap rests on the DFT code's correction for that basis, and may be off by a few tenths of an eV.", "As is usual, this G₀W₀ takes only the self-energy's diagonal, and linearises the quasiparticle equation. The weights Z are from the runs without the basis correction.", "The DFT code gives the quasiparticle levels and their correction for the basis, and our own scripts extrapolate them in k-points and interpolate them onto a denser mesh of k-points."]}, "run_times": {"this_property": ["G₀W₀@r²SCAN quasiparticle energies with their ground state (8 atoms, 32 k-points, 565 bands, 100 eV screening cutoff): 9.0 min on 4 vCPUs (Intel Xeon).", "G₀W₀@r²SCAN quasiparticle energies with their ground state (8 atoms, 4×4×4 k-mesh, 565 bands, 100 eV screening cutoff): 5.1 min on 16 vCPUs (AMD EPYC).", "r²SCAN+rVV10 single point with band energies, 2 runs (8 atoms, 5×5×5 k-mesh): 29 s (bands at 10 k-points) and 29 s (bands at 1 k-point) on 4 vCPUs (Intel Xeon).", "G₀W₀@r²SCAN quasiparticle energies without the basis correction, with their ground state (8 atoms, 4×4×4 k-mesh, 565 bands, 100 eV screening cutoff): 79 s on 4 vCPUs (Intel Xeon).", "G₀W₀@r²SCAN quasiparticle energies with the basis correction, with their ground state (8 atoms, 4×4×4 k-mesh, 354 bands, 100 eV screening cutoff): 72 s on 4 vCPUs (Intel Xeon).", "r²SCAN single point, 2 runs (8 atoms): 12 s (75 k-points) and 18 s (200 k-points) on 4 vCPUs (AMD EPYC).", "r²SCAN single point with band energies, 3 runs (8 atoms, 5×5×5 k-mesh): from 8 s (bands at 3 k-points) to 47 s (bands at 70 k-points) on 4 vCPUs, summing to 69 s.", "r²SCAN+SOC single point with band energies (8 atoms, 75 k-points, with a search for the band edges): 54 s on 16 vCPUs (AMD EPYC).", "Together these used 2.5 vCPU-hours."]}}